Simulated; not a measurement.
{"formula": "CdF2", "space_group": "Fm-3m", "property": "sound speeds, the Debye temperature, and rough estimates of the thermal conductivity", "method": {"name": "Christoffel's equation for sound, starting from the crystal as relaxed in MS2", "program": "VASP 6.6.1", "run_in": "MS2", "by_quantity": ["Debye temperature, longitudinal speed of sound, transverse speed of sound: MS2, from the elastic constants"], "in_general": "The elastic constants, from strained cells in the ground state's own method, give the speeds and the Debye temperature. Cahill's model gives the conductivity of a glass, and Slack's formula a rough one for the crystal, with no scattering calculated and the anharmonicity guessed from Poisson's ratio. In our test on 51 measured crystals, with r²SCAN's elastic constants, Slack's was typically off by a factor of 2.6, either way. The ground state's own program gives the stresses. Our own scripts fit the elastic constants to them, and apply the published formulas."}, "values": {"longitudinal_sound_speed_of_a_polycrystal_in_km/s": 4.89, "shear_sound_speed_of_a_polycrystal_in_km/s": 2.26, "Debye_mean_of_the_sound_speeds_in_km/s": 2.5, "highest_sound_speed_in_any_direction_in_km/s": 5.37, "lowest_sound_speed_in_any_direction_in_km/s": 1.86, "acoustic_impedance_of_a_polycrystal_in_MRayl": 31.1, "Debye_temperature_from_the_elastic_constants_in_K": 316, "least_lattice_thermal_conductivity_at_300_K_by_Cahill's_model_in_W/(m_K)": 0.85, "lattice_thermal_conductivity_at_300_K_by_Slack's_formula_in_W/(m_K)": 3.5}, "structure": {"cell": {"a": 5.392}, "sites": [["Cd", "4a", 0, 0, 0], ["F", "8c", 0.25, 0.25, 0.25]], "relaxed_in": "MS2", "starting_structure": "a measured one from the Crystallography Open Database"}, "notes_on_the_results": {"notes": ["Sound, from the elastic constants by VASP's MS2: in a polycrystal 4.89 km/s lengthwise and 2.26 in shear, from a bulk modulus of 109 GPa, a shear modulus of 32.5 GPa and a density of 6.37 g/cm³. Its acoustic impedance is 31.1 MRayl.", "The three waves' speeds in km/s are 5.37, 1.86 and 1.86 along a. Over all directions they range from 1.86 to 5.37.", "Debye temperature: 316 K, from a mean speed of 2.50 km/s, which is over the single crystal's directions and weights the slowest waves most.", "Cahill's model gives 0.85 W/(m K) at 300 K for the conductivity that its lattice would have as a glass, which is roughly the least that it could have.", "Slack's formula gives 3.5 W/(m K) at 300 K, for 3 atoms in the primitive cell and a Grüneisen parameter of 2.25, which is only guessed from Poisson's ratio, 0.36. No scattering of phonons was calculated."]}, "run_times": {"this_calculation": ["The learned potential PET-OMat, finite-difference Hessian to precondition DFT's relaxation, 2 runs (3 atoms): 9 to 10 s each on 4 vCPUs (Intel Xeon).", "VASP, MS2 relaxation in a fixed cell for the elastic constants, 2 runs (3 atoms, 432 k-points, 2 steps): 59 to 73 s each on 4 vCPUs (AMD EPYC).", "Together these used 10 vCPU-minutes."]}}